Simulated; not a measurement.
{"formula": "CrRuIr4", "space_group": "C2/m", "property": "magnetic ground state among collinear orders", "method": {"name": "r²SCAN", "program": "dft", "known_error": "On metals of V to Ni other than oxides and halides in our tests, it told rightly whether a magnet has a net moment or is an antiferromagnet in 82 of 96, made strong magnets' net moments 14% too large on average, and gave moments to 13 of 22 that have no magnetic order. Its competing phases and elements may have used any of our builds. Put on one zero, their energies agreed within 0.13 meV per atom in nine of ten, but about one magnetic run in fifty ended in another state."}, "notes": ["The moments are spins alone, and a site's is that within a sphere whose radius is about 0.4 of its atom's shortest bond.", "A label such as Ir1 counts that element's sites, in the structure's order.", "The values with spin–orbit coupling rest on a further run, with no atom moved and the spins started along c. All the others leave it out.", "r²SCAN puts the magnetic metals Cr, Fe and Co too low in energy beside many of their compounds, so one that has been made can seem unstable, most of all where that element is among its competing phases.", "Plain r²SCAN's moments in the antiferromagnetic metals that we tested were about right where the measured ones are large, but 1 to 2 μB too high where those are about 2 μB or less. Plain r²SCAN also gives moments, small or large, to many metals that have no magnetic order."], "caution": "Some of these results are doubtful; see the notes after them.", "structure": {"cell": {"a": 4.672, "b": 8.099, "c": 4.669, "beta": 109.7}, "sites": [["Cr", "2a", 0, 0, 0], ["Ru", "2d", 0, 0.5, 0.5], ["Ir", "4g", 0, 0.3354, 0], ["Ir", "4h", 0, 0.1653, 0.5]], "relaxed_in": "r²SCAN", "starting_structure": "a calculated one from the Alexandria database"}, "values": {"magnetic_order": "antiferromagnetic", "kind_of_order_is_decided_in_this_method": true, "net_moment_μB_per_formula_unit": 0.0, "site_moments_μB": {"Cr": [2.39, -2.39], "Ru": [0.29, -0.29], "Ir1": [0.03, -0.03]}, "with_spin_orbit": {"sizes_of_spin_moments_μB": {"Cr": 2.4, "Ru": 0.28}}, "without_it_on_the_same_k_points": {"sizes_of_spin_moments_μB": {"Cr": 2.4, "Ru": 0.29}}, "list_of_orders": [{"order": "the ground state's order (spins opposed in 3/4 of the Cr–Cr pairs at 4.67 Å and none at 5.37 Å)", "energy_meV_per_magnetic_atom": -38}, {"order": "parallel spins", "energy_meV_per_magnetic_atom": 0}, {"order": "spins opposed in half of the Cr–Cr pairs at 4.67 Å and none at 5.37 Å", "energy_meV_per_magnetic_atom": 15.3}, {"order": "spins opposed in 5/8 of the Cr–Cr pairs at 4.67 Å and half at 5.37 Å", "energy_meV_per_magnetic_atom": 23}]}, "ground_state": {"method": "r²SCAN", "program": "dft", "energy_above_hull_meV_per_atom": 79}, "notes_on_the_results": {"notes": ["By their coarse meshes of k-points, the list's energies can be several meV off.", "Spins are opposed in 3/4 of the Cr–Cr pairs at 4.67 Å and in none at 5.38 Å. The spins form alternating (1 1 −1) layers, 3.5 Å apart.", "This is the lowest state found from eight collinear starts. The list's distances and energies, per Cr, are from rougher runs with fewer k-points, on the structure relaxed from parallel spins. With the two compared states relaxed and with the full k-points, this state lies 51 meV per Cr below parallel spins. The list leaves out further states, from +34 up.", "In its magnetic order, a distortion shifts atoms by up to 0.01 Å, which is averaged out in the structure that is given."]}}